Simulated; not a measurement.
{"film": "amorphous In–Ga oxide (In:Ga = 1:1)", "defect": "one H in an oxygen vacancy", "method": "Plane-wave PAW DFT in VASP 6.6.1, with the potentials In_d, Ga_d_GW, Zn, O and H, at 450 eV, in a periodic amorphous cell of about 72 metal atoms, made self-consistent at the one k-point (¼, ¼, ¼). Each run begins with a rough one in PBEsol, which in a charged cell gives a BRMIX warning, as it starts from neutral atoms. Every run is a single point at a structure that r²SCAN relaxed in our DFT code, in a cell that a learned potential had quenched. A defect's structure is a minimum from a search about one site. It needn't be the lowest there, nor its charge the stable one. The cell has one defect for about 100 O, and a uniform background cancels any charge. Its O are matched to the perfect film's by the least movement, which also names any vacant site, and a distance from the defect is from the nearest of that site and its H. r²SCAN and LAK are meta-GGAs, and HSE06 is a screened hybrid. A quadrupole coupling, as NMR sees it, is C_Q = eQV_zz/h, where V_zz is the largest principal value in size of the electric field gradient at the nucleus, with the atoms at rest and no spin. η is that tensor's asymmetry, from 0 to 1, and near 1 the sign of C_Q means little. Q is 2.85783 for ²H, −25.58 for ¹⁷O, 772 for ¹¹⁵In, 107 for ⁷¹Ga and 122 for ⁶⁷Zn, in mb (Pyykkö, Mol. Phys. 116, 1328, 2018), the last good to 8%. The cores are frozen, so their polarisation is left out. The atoms described are any H, any hydroxyl's O, the nearest metal to any H on metal and, where electrons are trapped, the nearby metal or pair of metals whose spheres gain most s electrons in r²SCAN. Beside an H, those must also match the metals that hold the electrons in our DFT code. If that leaves no O or no metal, the most changed one is added, which is that within 4 Å whose 1s level the defect moves most, up or down. In, Ga and Zn count as bonded to O within 2.65, 2.35 and 2.5 Å, and to H within 2.45, 2.2 and 2.25, and H to O within 1.3.", "film's_making": "The film is modelled by 8 cubic, periodic and stoichiometric cells of 180 atoms, with no surface and no hydrogen of their own. A learned potential cooled each from a melt, at 10 K/ps from 1,900 to 700 K, at no pressure. r²SCAN relaxed the cells to zero pressure, though a cube keeps a shear stress of about 1 GPa, and aged them: it put a vacancy (neutral, and +2) or a proton at each O, or a hydride beside each metal atom, relaxed, undid that and relaxed again, and kept any form that was over 0.04 eV lower with no O–O or metal–metal bond. A wider search can still find lower ones. A sputtered or ALD film isn't made so, and its structure may differ.", "known_errors": "Against PySCF's r²SCAN with all electrons in 11 small molecules, the gradients at In, Ga and Zn were on average 10 to 12% too small with the usual potentials, and 2 to 4% with semicore ones, which free the next s and p shells. With either they were about 4% too small at O, and 3% too large at H. In four cells of amorphous InGaZnO₄, semicore potentials raised In's by 10%, Ga's by 9% and Zn's by 4%. No value here is corrected for that. In five defects' cells with the usual potentials, a cutoff of 600 eV or four k-points moved an element's in r²SCAN by under 1% on average. No larger cell was tried, and no second code has repeated a film.", "lab_check": "Against seven measured couplings of Zn, Ga and O in crystalline oxides and hydroxides, r²SCAN's median miss was 20%, which misses our bar of 15%, LAK's 20% and HSE06's 18%. r²SCAN's were 20 to 26% too small at three Ga, 43% at the one Zn, and up to 17% too large at three O. With semicore potentials, which we tried afterwards, its median miss was 18%. We found none at In or H, or in a film.", "series": "Quadrupole couplings: single H atoms in oxygen vacancies in amorphous In–Ga oxide (In:Ga = 1:1)", "cell": {"name": "cell 7, site 116", "atoms_with_no_defect": "In36 Ga36 O108", "side_Å": 13.26, "film's_density_g/cm³": 6.02}, "charge": "+1", "hydrogen_is": "H on metal", "metals_about_the_vacant_site_in_the_perfect_film": "Ga3", "atoms_within_4_Å_of_the_defect_or_described_below,_by_their_numbers_in_this_cell,_xyz_in_Å": "the vacant site: 0.24 0.03 -0.37; H 179: 0.00 0.00 0.00; Ga 60: 0.36 -0.21 1.61; Ga 68: -0.56 1.14 -1.39; O 167: 0.91 0.28 -2.36; Ga 41: 2.21 -0.63 -1.39; O 151: 2.51 -0.27 0.45; O 149: -1.85 1.70 0.15; O 161: -1.39 -0.52 2.17; O 133: 0.69 1.42 2.46; Ga 39: -2.67 0.43 1.15; O 106: -1.85 0.34 -2.43; O 141: 1.42 -2.25 -1.94; O 90: 0.09 2.85 -1.64; O 124: 1.11 -1.74 2.30; O 136: -3.02 -1.10 0.09; O 95: 2.19 2.55 0.40; In 15: -2.18 -1.75 -2.18; Ga 50: 0.91 3.14 1.66; Ga 55: 2.78 -1.94 1.46; Ga 63: 3.46 1.33 0.94; In 26: 0.43 -3.65 -0.72; In 4: 0.77 -1.32 -3.85; O 155: -0.72 -3.55 1.14; In 31: -2.48 -2.61 1.48", "nuclei": [{"nucleus": "²H of atom 179", "is": "an H on metal", "neighbours_(and_how_many_O_each_metal_has)": "Ga at 1.67 Å (3 O), Ga at 1.89 Å (4 O); nearest O at 2.52 and 2.54 Å", "C_Q_MHz": {"r²SCAN": 0.072, "LAK": 0.074, "HSE06": 0.075}, "η": {"r²SCAN": 0.08, "LAK": 0.08, "HSE06": 0.08}}, {"nucleus": "¹⁷O of atom 151", "is": "the most changed O within 4 Å", "neighbours_(and_how_many_O_each_metal_has)": "Ga at 1.89 Å (4 O), Ga at 1.92 Å (4 O), Ga at 1.97 Å (5 O)", "from_the_defect_Å": 2.43, "in_the_perfect_film": "Ga at 1.87 Å (4 O), Ga at 1.92 Å (5 O), Ga at 2.01 Å (5 O)", "moved_from_there_Å": 0.12, "in_the_perfect_film_in_r²SCAN": {"C_Q_MHz": 5.05, "η": 0.3}, "C_Q_MHz": {"r²SCAN": 4.66, "LAK": 4.48, "HSE06": 4.78}, "η": {"r²SCAN": 0.48, "LAK": 0.49, "HSE06": 0.48}}, {"nucleus": "⁷¹Ga of atom 60", "is": "the nearest metal to an H on metal", "neighbours": "O at 1.84, 1.87 and 1.87 Å; H at 1.67 Å; nearest metal Ga at 2.98 Å", "from_the_defect_Å": 1.67, "in_the_perfect_film": "O at 1.85, 1.88, 1.89 and 1.89 Å; nearest metal Ga at 2.96 Å", "moved_from_there_Å": 0.15, "in_the_perfect_film_in_r²SCAN": {"C_Q_MHz": -10.4, "η": 0.85}, "C_Q_MHz": {"r²SCAN": -11.4, "LAK": -11.5, "HSE06": -12.2}, "η": {"r²SCAN": 0.56, "LAK": 0.58, "HSE06": 0.52}}], "other_atoms_within_4_Å": {"columns": "the atom (and its neighbours), its distance from the defect in Å, C_Q in MHz in the perfect film in r²SCAN, the same here in r²SCAN, LAK and HSE06, and η here in r²SCAN", "rows": ["Ga 68 (4 O and 1 H, was 4 O) 1.71 16.0 -21.1 -21.4 -22.1 0.79", "O 167 (InGa2) 2.12 4.19 5.80 5.52 5.97 0.27", "Ga 41 (4 O, was 5 O) 2.31 11.4 -14.3 -14.3 -14.7 0.79", "O 149 (InGa2) 2.52 5.61 5.86 5.48 6.11 0.33", "O 161 (In2Ga2) 2.63 3.01 2.88 2.69 3.00 0.02", "O 133 (Ga3) 2.92 6.31 6.33 5.96 6.51 0.25", "Ga 39 (4 O) 2.94 12.6 -13.6 13.8 -14.3 0.98", "O 106 (In2Ga) 2.95 6.15 6.63 6.22 6.90 0.17", "O 141 (In2Ga) 3.01 4.40 4.40 4.05 4.63 0.42", "O 90 (InGa2) 3.09 5.36 5.30 4.94 5.51 0.62", "O 124 (Ga3) 3.09 5.18 5.03 4.73 5.23 0.67", "O 136 (In3Ga) 3.21 -2.26 -2.05 -2.03 -2.05 0.79", "O 95 (InGa2) 3.27 5.69 5.60 5.24 5.82 0.56", "In 15 (5 O) 3.51 256 287 283 301 0.61", "Ga 50 (4 O) 3.66 12.6 13.0 13.1 13.4 0.85", "Ga 55 (5 O) 3.69 -21.6 -24.4 -24.5 -25.2 0.87", "Ga 63 (4 O) 3.70 12.0 16.3 16.3 16.9 0.32", "In 26 (5 O) 3.71 240 -224 -221 -237 0.85", "In 4 (5 O) 3.78 130 -160 -157 -169 0.41", "O 155 (In2Ga) 3.80 4.77 4.96 4.60 5.21 0.64", "In 31 (5 O) 3.89 -278 -277 -275 -296 0.09"]}, "run_times": ["r²SCAN ground state, with core levels and field gradients, in VASP, 2 runs (180 atoms): 663 to 703 s each on 16 vCPUs (AMD EPYC).", "LAK ground state, with core levels and field gradients, in VASP (180 atoms): 1,280 s on 16 vCPUs (AMD EPYC).", "HSE06 ground state, with core levels and field gradients, in VASP (180 atoms): 4,096 s on 16 vCPUs (AMD EPYC)."]}